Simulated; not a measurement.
{"material": "Cu(001) on C(0001) (graphite structure)", "family": "metal films on covalent crystals", "design": {"metal": "Cu(001)", "substrate": "graphite(0001)"}, "interface": "Cu(001) on C(0001) (graphite structure)", "metal_structure": "fcc", "model": "A clean film on a clean face, at 0 K. It is strained to a common cell with at least six of its atoms to a layer, and never to a smaller one or a multiple of that, even where the two lattices match, so it usually meets the face at many different sites. The work of adhesion is the work to part them, or twice the metal's surface energy if that is less. The contact angle follows from it by the Young–Dupré equation.", "method": "r²SCAN+rVV10 with PAW at 450 eV, in the DFT code. The learned potential PET-MAD searched for the face's reconstruction and the film's placing, and DFT relaxed the lowest that it found, with the ceramic's lower half held and the film's outer layers rigid. There is no dipole correction. The ceramic's surface energy is for a slab 50 Å thick, with four times the layers of the one under the film and all its atoms free, by r²SCAN+rVV10, with its own PAW datasets and a smooth cutoff centred on 450 eV, with a dipole correction and 0.05 eV of smearing. A slab half as thick gives the same within 1%. Each material's crystal, the ceramic's surface energy, the metal's and an insulator's band edges were calculated once beforehand, and aren't among this design's timed runs. The crystals and edges are from the DFT code, and a surface energy whose method isn't given above is from the DFT code.", "check_against_measurements": {"summary": "This method failed its check. The work of adhesion was compared with published wetting, mostly read at second hand. Nearly all is of liquid drops, whose works were divided by 0.78, the median ratio of the liquids' measured tensions to the calculated surface energies. On 27 pairs, changes were 0.65 J/m² off, where 0.45 was allowed and predicting none gives 0.61, and the values were 0.7 J/m² too high on average, perhaps because the measured faces were oxidised. Changes of metal on one crystal were 0.44 off, against 0.70, and changes of crystal 0.92, against 0.36. The angle was not scored, and the height and the barrier are unchecked. Only six of the listed crystals were compared, and no film of Sb, Bi or a compound.", "properties": {}}, "caution": "Some of these results are doubtful; see the notes after them.", "work_of_adhesion_J_per_m2": 0.46, "work_to_part_J_per_m2": 0.46, "work_to_part_before_sides_relax_J_per_m2": 0.47, "work_to_part_by_PET_MAD_J_per_m2": 0.04, "given_back_as_sides_relax_J_per_m2": {"film": 0.0, "ceramic": 0.01}, "contact_angle_degrees": 141, "metal_surface_energy_J_per_m2": 2.02, "ceramic_surface_energy_mean_of_both_faces_J_per_m2": 0.22, "first_layer_above_highest_ceramic_atom_angstrom": 3.36, "first_layer_to_nearest_ceramic_atom": {"Cu–C": {"least_angstrom": 3.38, "mean_angstrom": 3.44, "film_atoms": 10, "film_atoms_near_the_least": 10, "near_means_within_angstrom": 0.35}}, "in_the_top_angstrom_of_a_cell_of_the_bare_face": "2 C", "area_angstrom2": 62.6, "film_principal_strains": [0.0477, -0.057], "angle_as_laid_between_film_shortest_in_plane_bond_and_face_shortest_repeat_degrees": 15.3, "k_mesh": [4, 3, 1], "structure_relaxed_by_PET_MAD": {"cell_angstrom": [[-7.365, 0.0, 0.0], [2.455, -8.505, 0.0], [0.0, 0.0, 30.512]], "elements": ["C", "C", "C", "C", "C", "C", "C", "C", "C", "C", "C", "C", "C", "C", "C", "C", "C", "C", "C", "C", "C", "C", "C", "C", "C", "C", "C", "C", "C", "C", "C", "C", "C", "C", "C", "C", "C", "C", "C", "C", "C", "C", "C", "C", "C", "C", "C", "C", "C", "C", "C", "C", "C", "C", "C", "C", "C", "C", "C", "C", "C", "C", "C", "C", "C", "C", "C", "C", "C", "C", "C", "C", "C", "C", "C", "C", "C", "C", "C", "C", "C", "C", "C", "C", "C", "C", "C", "C", "C", "C", "C", "C", "C", "C", "C", "C", "Cu", "Cu", "Cu", "Cu", "Cu", "Cu", "Cu", "Cu", "Cu", "Cu", "Cu", "Cu", "Cu", "Cu", "Cu", "Cu", "Cu", "Cu", "Cu", "Cu", "Cu", "Cu", "Cu", "Cu", "Cu", "Cu", "Cu", "Cu", "Cu", "Cu", "Cu", "Cu", "Cu", "Cu", "Cu", "Cu", "Cu", "Cu", "Cu", "Cu"], "positions_angstrom": [[-3.719, -6.396, 5.5], [-4.947, -4.269, 5.5], [-6.174, -2.143, 5.5], [-1.264, -6.396, 5.5], [-2.492, -4.269, 5.5], [-3.719, -2.143, 5.5], [-4.947, -0.017, 5.5], [1.191, -6.396, 5.5], [-0.037, -4.269, 5.5], [-1.264, -2.143, 5.5], [-2.492, -0.017, 5.5], [-0.037, -0.017, 5.5], [-2.492, -5.687, 5.5], [-3.719, -3.561, 5.5], [-4.947, -1.434, 5.5], [-0.037, -5.687, 5.5], [-1.264, -3.561, 5.5], [-2.492, -1.434, 5.5], [-1.264, -7.813, 5.5], [-4.947, -5.687, 5.5], [-6.174, -3.561, 5.5], [-0.037, -1.434, 5.5], [1.191, -7.813, 5.5], [-3.719, -7.813, 5.5], [-3.683, -6.378, 9.065], [-4.91, -4.252, 9.065], [-6.138, -2.126, 9.065], [-1.228, -6.378, 9.065], [-2.455, -4.252, 9.065], [-3.683, -2.126, 9.065], [-4.91, 0.0, 9.065], [1.228, -6.378, 9.065], [-0.0, -4.252, 9.065], [-1.228, -2.126, 9.065], [-2.455, 0.0, 9.065], [0.0, 0.0, 9.065], [-3.683, -4.961, 9.065], [-4.91, -2.835, 9.065], [-6.138, -0.709, 9.065], [-1.228, -4.961, 9.065], [-2.455, -2.835, 9.065], [-3.683, -0.709, 9.065], [-2.455, -7.087, 9.065], [1.228, -4.961, 9.065], [0.0, -2.835, 9.065], [-1.228, -0.709, 9.065], [0.0, -7.087, 9.065], [-4.91, -7.087, 9.065], [-3.671, -6.392, 12.794], [-4.899, -4.266, 12.795], [-6.126, -2.14, 12.796], [-1.216, -6.392, 12.796], [-2.444, -4.266, 12.794], [-3.671, -2.14, 12.794], [-4.899, -0.014, 12.794], [1.239, -6.392, 12.798], [0.012, -4.266, 12.797], [-1.216, -2.14, 12.796], [-2.444, -0.014, 12.796], [0.012, -0.014, 12.797], [-2.444, -5.684, 12.794], [-3.671, -3.558, 12.794], [-4.899, -1.431, 12.794], [0.012, -5.684, 12.798], [-1.216, -3.558, 12.796], [-2.444, -1.431, 12.795], [-1.216, -7.81, 12.795], [-4.899, -5.684, 12.797], [-6.126, -3.558, 12.797], [0.012, -1.431, 12.797], [1.239, -7.81, 12.798], [-3.671, -7.81, 12.795], [-3.629, -6.389, 16.5], [-4.858, -4.263, 16.501], [-6.085, -2.136, 16.495], [-1.174, -6.388, 16.5], [-2.401, -4.262, 16.502], [-3.629, -2.136, 16.508], [-2.402, -8.514, 16.503], [1.28, -6.388, 16.494], [0.053, -4.262, 16.491], [-1.174, -2.136, 16.494], [0.054, -8.514, 16.501], [-4.857, -8.515, 16.492], [-3.63, -4.972, 16.504], [-4.858, -2.845, 16.502], [-6.085, -0.719, 16.496], [-1.175, -4.97, 16.495], [-2.402, -2.844, 16.502], [-3.63, -0.718, 16.505], [-2.403, -7.097, 16.502], [1.281, -4.971, 16.493], [0.053, -2.844, 16.489], [-1.174, -0.718, 16.494], [0.054, -7.096, 16.496], [-4.857, -7.097, 16.494], [-6.291, -15.14, 19.626], [-6.542, -11.731, 19.644], [-8.256, -13.438, 19.626], [-9.979, -15.137, 19.63], [-6.782, -8.34, 19.633], [-8.505, -10.034, 19.628], [-10.217, -11.738, 19.634], [-4.576, -13.433, 19.636], [-10.468, -8.335, 19.638], [-4.816, -10.039, 19.647], [-4.45, -15.139, 21.393], [-4.692, -11.739, 21.399], [-6.412, -13.44, 21.394], [-8.132, -15.135, 21.393], [-4.942, -8.331, 21.396], [-6.66, -10.033, 21.399], [-8.377, -11.737, 21.395], [-10.095, -13.438, 21.395], [-8.623, -8.334, 21.394], [-10.339, -10.036, 21.397], [-6.289, -15.138, 23.231], [-6.535, -11.736, 23.231], [-8.253, -13.437, 23.231], [-9.972, -15.138, 23.231], [-6.78, -8.334, 23.231], [-8.499, -10.035, 23.231], [-10.217, -11.736, 23.231], [-4.571, -13.437, 23.231], [-10.463, -8.334, 23.231], [-4.816, -10.035, 23.231], [-4.448, -15.138, 25.012], [-4.693, -11.736, 25.012], [-6.412, -13.437, 25.012], [-8.13, -15.138, 25.012], [-4.939, -8.334, 25.012], [-6.657, -10.035, 25.012], [-8.376, -11.736, 25.012], [-10.094, -13.437, 25.012], [-8.622, -8.334, 25.012], [-10.34, -10.035, 25.012]]}, "structure_relaxed_by_DFT": {"cell_angstrom": [[-7.365, 0.0, 0.0], [2.455, -8.505, 0.0], [0.0, 0.0, 30.512]], "elements": ["C", "C", "C", "C", "C", "C", "C", "C", "C", "C", "C", "C", "C", "C", "C", "C", "C", "C", "C", "C", "C", "C", "C", "C", "C", "C", "C", "C", "C", "C", "C", "C", "C", "C", "C", "C", "C", "C", "C", "C", "C", "C", "C", "C", "C", "C", "C", "C", "C", "C", "C", "C", "C", "C", "C", "C", "C", "C", "C", "C", "C", "C", "C", "C", "C", "C", "C", "C", "C", "C", "C", "C", "C", "C", "C", "C", "C", "C", "C", "C", "C", "C", "C", "C", "C", "C", "C", "C", "C", "C", "C", "C", "C", "C", "C", "C", "Cu", "Cu", "Cu", "Cu", "Cu", "Cu", "Cu", "Cu", "Cu", "Cu", "Cu", "Cu", "Cu", "Cu", "Cu", "Cu", "Cu", "Cu", "Cu", "Cu", "Cu", "Cu", "Cu", "Cu", "Cu", "Cu", "Cu", "Cu", "Cu", "Cu", "Cu", "Cu", "Cu", "Cu", "Cu", "Cu", "Cu", "Cu", "Cu", "Cu"], "positions_angstrom": [[-3.719, -6.396, 5.5], [-4.947, -4.269, 5.5], [-6.174, -2.143, 5.5], [-1.264, -6.396, 5.5], [-2.492, -4.269, 5.5], [-3.719, -2.143, 5.5], [-4.947, -0.017, 5.5], [1.191, -6.396, 5.5], [-0.037, -4.269, 5.5], [-1.264, -2.143, 5.5], [-2.492, -0.017, 5.5], [-0.037, -0.017, 5.5], [-2.492, -5.687, 5.5], [-3.719, -3.561, 5.5], [-4.947, -1.434, 5.5], [-0.037, -5.687, 5.5], [-1.264, -3.561, 5.5], [-2.492, -1.434, 5.5], [-1.264, -7.813, 5.5], [-4.947, -5.687, 5.5], [-6.174, -3.561, 5.5], [-0.037, -1.434, 5.5], [1.191, -7.813, 5.5], [-3.719, -7.813, 5.5], [-3.683, -6.378, 9.065], [-4.91, -4.252, 9.065], [-6.138, -2.126, 9.065], [-1.228, -6.378, 9.065], [-2.455, -4.252, 9.065], [-3.683, -2.126, 9.065], [-4.91, 0.0, 9.065], [1.228, -6.378, 9.065], [0.0, -4.252, 9.065], [-1.228, -2.126, 9.065], [-2.455, 0.0, 9.065], [0.0, 0.0, 9.065], [-3.683, -4.961, 9.065], [-4.91, -2.835, 9.065], [-6.138, -0.709, 9.065], [-1.228, -4.961, 9.065], [-2.455, -2.835, 9.065], [-3.683, -0.709, 9.065], [-2.455, -7.087, 9.065], [1.228, -4.961, 9.065], [0.0, -2.835, 9.065], [-1.228, -0.709, 9.065], [0.0, -7.087, 9.065], [-4.91, -7.087, 9.065], [-3.644, -6.356, 12.503], [-4.872, -4.23, 12.503], [-6.099, -2.104, 12.503], [-1.189, -6.356, 12.503], [-2.416, -4.23, 12.503], [-3.644, -2.104, 12.503], [-4.872, 0.022, 12.503], [1.266, -6.356, 12.503], [0.039, -4.23, 12.503], [-1.189, -2.104, 12.503], [-2.416, 0.022, 12.503], [0.039, 0.022, 12.503], [-2.416, -5.648, 12.503], [-3.644, -3.521, 12.503], [-4.872, -1.395, 12.503], [0.039, -5.647, 12.503], [-1.189, -3.521, 12.503], [-2.416, -1.395, 12.503], [-1.189, -7.774, 12.503], [-4.872, -5.648, 12.503], [-6.099, -3.521, 12.503], [0.039, -1.395, 12.503], [1.266, -7.774, 12.503], [-3.644, -7.774, 12.503], [-3.652, -6.405, 15.972], [-4.88, -4.279, 15.973], [-6.108, -2.153, 15.968], [-1.197, -6.405, 15.974], [-2.424, -4.279, 15.975], [-3.652, -2.153, 15.98], [-2.425, -8.532, 15.976], [1.258, -6.405, 15.968], [0.03, -4.279, 15.966], [-1.197, -2.153, 15.967], [0.031, -8.531, 15.975], [-4.88, -8.532, 15.964], [-3.652, -4.988, 15.978], [-4.88, -2.862, 15.977], [-6.108, -0.736, 15.97], [-1.197, -4.988, 15.969], [-2.424, -2.862, 15.975], [-3.652, -0.736, 15.979], [-2.425, -7.114, 15.975], [1.258, -4.988, 15.968], [0.03, -2.862, 15.963], [-1.196, -0.735, 15.967], [0.031, -7.114, 15.971], [-4.88, -7.114, 15.969], [-6.29, -15.139, 19.34], [-6.54, -11.734, 19.347], [-8.256, -13.439, 19.34], [-9.974, -15.142, 19.341], [-6.783, -8.338, 19.343], [-8.501, -10.036, 19.343], [-10.217, -11.736, 19.343], [-4.573, -13.434, 19.344], [-10.463, -8.338, 19.345], [-4.817, -10.038, 19.349], [-4.45, -15.139, 21.104], [-4.695, -11.738, 21.108], [-6.414, -13.439, 21.105], [-8.132, -15.139, 21.105], [-4.941, -8.335, 21.107], [-6.661, -10.036, 21.108], [-8.378, -11.738, 21.106], [-10.096, -13.439, 21.105], [-8.623, -8.335, 21.106], [-10.341, -10.037, 21.108], [-6.291, -15.139, 22.923], [-6.537, -11.737, 22.923], [-8.255, -13.438, 22.923], [-9.974, -15.139, 22.923], [-6.782, -8.336, 22.923], [-8.501, -10.036, 22.923], [-10.219, -11.737, 22.923], [-4.573, -13.438, 22.923], [-10.465, -8.336, 22.923], [-4.818, -10.036, 22.923], [-4.45, -15.139, 24.703], [-4.695, -11.737, 24.703], [-6.414, -13.438, 24.703], [-8.132, -15.139, 24.703], [-4.941, -8.336, 24.703], [-6.659, -10.036, 24.703], [-8.378, -11.737, 24.703], [-10.096, -13.438, 24.703], [-8.624, -8.336, 24.703], [-10.342, -10.036, 24.703]]}, "notes_on_the_results": {"warnings": ["The film lies on a thinner slab than the surface energy is for, and wasn't tried on a thicker one.", "PET-MAD has no long-range dispersion, and widens the gaps between this crystal's layers. The lowest is held 6% too wide. DFT may have stopped before the upper ones closed, so a rise of the whole top layer isn't the film's doing, and the work to part may be a little low.", "The film lies far from the ceramic, and its relaxation tested each atom's force but not the net pull on the film. So it may lie a little high, which would make the work to part a little low."]}, "run_times": ["search of a film's placings with PET-MAD (136 atoms): 222 s on 16 vCPUs (AMD EPYC).", "r²SCAN+rVV10 relaxation of a slab, 5 runs (40 to 136 atoms): 33 to 595 s each on 16 vCPUs (AMD EPYC, Intel Xeon)."]}